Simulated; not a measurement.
{"formula": "SrPdBr5", "space_group": "C2/c", "property": "electric field gradients and quadrupole couplings", "method": {"name": "r²SCAN+rVV10", "program": "dft", "known_error": "In our tests on 74 crystals, none a known magnet or with a U, 83 quadrupole couplings lay typically 10% from the measured ones, but small ones can be far off, and in four salts with nearly degenerate d orbitals Fe's Mössbauer splittings were mostly 1.6 to 3 times too large."}, "notes": ["The gradients are for atoms at rest. Vzz is the tensor's principal value of largest size. A coupling is the size of eQVzz/h, for the isotope's tabulated quadrupole moment Q (Stone, IAEA, INDC(NDS)-0833, 2021). A site's number counts its element's sites in the structure's order.", "The gradients are those of the magnetic state, whose order, uneven filling of the orbitals or slight distortion can give a site a gradient or an asymmetry that the structure's symmetry forbids. Where it makes a site's atoms differ, the largest is given. An NQR line leaves out the hyperfine field of that order, which would split it.", "The remaining notes are on the crystal's structure and ground state.", "r²SCAN+rVV10 can choose the wrong magnetic order, or give one to a crystal that really has none."], "caution": "The crystal's structure or ground state is in some doubt; see the notes after the results.", "structure": {"cell": {"a": 9.239, "b": 10.163, "c": 9.907, "beta": 111.77}, "sites": [["Sr", "4e", 0, 0.0679, 0.25], ["Pd", "4c", 0.25, 0.25, 0], ["Br", "4e", 0, 0.7675, 0.25], ["Br", "8f", 0.0693, 0.3218, 0.1158], ["Br", "8f", 0.2191, 0.0171, 0.0636]], "relaxed_in": "r²SCAN+rVV10", "starting_structure": "a calculated one from the Alexandria database"}, "values": {"sites": {"Sr": {"Vzz_1e21_V_per_m2": 6.39, "asymmetry": 0.35, "isotope": "87Sr", "quadrupole_coupling_size_MHz": 47.1, "highest_NQR_line_MHz": 7.78}, "Pd": {"Vzz_1e21_V_per_m2": null}, "Br1": {"Vzz_1e21_V_per_m2": 53.5, "asymmetry": 0.2, "Vzz_axis": "towards a neighbouring Pd", "isotope": "79Br", "quadrupole_coupling_size_MHz": 400, "highest_NQR_line_MHz": 201}, "Br2": {"Vzz_1e21_V_per_m2": 45.9, "asymmetry": 0.13, "Vzz_axis": "towards a neighbouring Pd", "isotope": "79Br", "quadrupole_coupling_size_MHz": 342, "highest_NQR_line_MHz": 172}, "Br3": {"Vzz_1e21_V_per_m2": 39.9, "asymmetry": 0.29, "Vzz_axis": "towards a neighbouring Pd", "isotope": "79Br", "quadrupole_coupling_size_MHz": 298, "highest_NQR_line_MHz": 151}}}, "ground_state": {"method": "r²SCAN+rVV10", "program": "dft", "energy_above_hull_meV_per_atom": 40, "magnetic_order": "antiferromagnetic"}, "notes_on_the_results": {"notes": ["In 10²¹ V/m², Vzz comes out as −5.72 (asymmetry 0.38) at Pd. That isn't given as a value, since it's what is left of large parts that cancel, on which our codes have disagreed.", "By Löwdin's projections, Br1's p orbital along the axis of Vzz holds 1.50 electrons, and the two across it 1.91 each on average; Br2's p orbital along the axis of Vzz holds 1.52 electrons, and the two across it 1.90 each on average; Br3's p orbital along the axis of Vzz holds 1.56 electrons, and the two across it 1.88 each on average. These counts move charge from anions to cations, so they compare only between sites with like neighbours, and to about 0.03 electron. In our tests such counts followed large changes of a gradient, but not always those of about 10%.", "The remaining notes are on the crystal's structure and ground state.", "In r²SCAN+rVV10, a gap as narrow as this crystal's is often half the real one, or less."]}, "run_times": {"this_property": ["r²SCAN+rVV10 single point with electric field gradients (28 atoms, 120 k-points, spin-polarised): 3.3 min on 16 vCPUs (Intel Xeon).", "r²SCAN+rVV10 single point (28 atoms, 120 k-points, spin-polarised): 2.6 min on 16 vCPUs (Intel Xeon).", "Together these used 94 vCPU-minutes."]}}